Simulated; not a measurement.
{"formula": "Sr3Mn2TaO9", "space_group": "P-3m1", "property": "magnetocrystalline anisotropy and orbital moments", "method": {"name": "r²SCAN with spin–orbit coupling, in the projected form, by second variation", "program": "dft", "known_error": "On insulators with first-row d³ or high-spin d⁵ ions in our tests, it missed the measured anisotropy by up to 0.35 meV per magnetic atom. On eight of those in the DFT code, second variation missed by up to 0.13 meV, which was half of that crystal's measured value, and gave the wrong sign for one with a tiny anisotropy. r²SCAN has no unique form for spins that can tilt. On 60 random magnets with small cells, in the DFT code but with older PAW data and coarser k-meshes, the spin–orbit part in its multicollinear form, which we trust less, differed from the projected form's by a median of 21%, and had the other sign for 6. In the projected form, second variation came within 10% of self-consistent runs for 56 of the 58 of those that had both."}, "notes": ["These values belong to the calculated collinear order, which may well not be the real one, and another order would have others.", "Spin–orbit coupling is added to the collinear state by second variation. In r²SCAN the spin moments within atomic spheres are Mn ±2.87 μB. This calculation leaves out the U, so its moments and gap differ from the ground state's. Without spin–orbit coupling, and on a rough k-mesh, the gap is about 0.5 eV.", "With so heavy an element, second variation can be a third off a self-consistent result.", "None of the insulators with first-row d³ or high-spin d⁵ ions that we set against measurement had a measured anisotropy over 0.3 meV per magnetic atom. Where the calculated one was larger, PBE and r²SCAN have differed by as much as a factor of two or three.", "The anisotropy is for 0 K, and includes the dipolar energy. We haven't tested the orbital moments against measurements.", "An element's sites are numbered as they come in the structure.", "The remaining notes are on the crystal's structure and ground state.", "In our tests on oxides, the gap in r²SCAN with a U missed measured ones by 0.5 eV on average, and was about as often too wide as too narrow.", "r²SCAN+U can choose the wrong magnetic order, or give one to a crystal that really has none."], "caution": "The crystal's structure or ground state is in some doubt; see the notes after the results.", "values": {"anisotropy_constant_MJ_per_m3": 1.11, "anisotropy_energy_meV_per_magnetic_atom": 0.62, "easy_axis": "[0.50 1 0.52]", "direction_is_clear_of_the_known_error": true, "orbital_moments_μB": {"spins along [0.50 1 0.52]": {"Mn": -0.022, "O1": 0.0}, "spins along [0.50 1 −0.96]": {"Mn": -0.011, "O1": -0.003}}}, "structure": {"cell": {"a": 5.527, "c": 6.793}, "sites": [["Sr", "1a", 0, 0, 0], ["Sr", "2d", "1/3", "2/3", 0.3197], ["Mn", "2d", "1/3", "2/3", 0.8409], ["Ta", "1b", 0, 0, 0.5], ["O", "3e", 0.5, 0, 0], ["O", "6i", 0.1676, 0.8324, 0.6683]], "relaxed_in": "r²SCAN+U (U = 1.7 eV on Mn)", "starting_structure": "a calculated one from the Alexandria database"}, "ground_state": {"method": "r²SCAN+U", "program": "dft", "energy_above_hull_meV_per_atom": 0, "magnetic_order": "antiferromagnetic"}, "notes_on_the_results": {"notes": ["In the calculated order, spins are opposed in 2/3 of the Mn–Mn pairs at 3.85 Å and in 2/3 at 5.53 Å. The real crystal's pattern can be another.", "The easiest direction is [0.50 1 0.52]. Spins along [0.50 1 −0.96] cost 0.62 meV per magnetic atom more, and along a, the hardest, 0.63. The barrier between the first two is K = 1.11 MJ/m³. The order has less symmetry than the crystal, and this is for the domain whose spins are reversed by the shortest step along [110] and kept by that along a.", "In meV per magnetic atom, the energy along [0.50 1 −0.96] less that along [0.50 1 0.52] is made of +0.61 from spin–orbit coupling in second variation and +0.02 from the dipolar fields between the atoms (without a sample's shape). Half the change in each element's spin–orbit energy is Sr +0.00, Mn +0.52, Ta +0.10, O −0.01. That splits what two elements cause together equally between them, and would add up to the first part if second order were exact.", "Orbital moments are means over a site's atoms, projected on orthogonalised (Löwdin) atomic orbitals, in second variation, and positive where parallel to the atom's spin.", "The dipolar part is summed over the spin density of the run without spin–orbit coupling. It leaves out each atom's field on itself, taking an atom to be all the points that lie nearest to it.", "In its projected form, r²SCAN sees the spin density only along the direction that is being tested, so a tilt of the spins away from that direction has no exchange field.", "The finest k-mesh has 384 points, with a smearing of 0.05 eV. The directions are compared by their free energies at that smearing. The PAW data and the cutoff, of 594 eV, are the defaults of the DFT code.", "The remaining notes are on the crystal's structure and ground state.", "In its magnetic order, a distortion strains the crystal by up to 2.6% and shifts atoms by up to 0.06 Å, which is averaged out in the structure that is given."]}, "run_times": {"this_property": ["r²SCAN single point (30 atoms, 48 k-points, spin-polarised): 24 s on 8 vCPUs (Intel Xeon).", "NumPy and SciPy, dipolar sum over the spin density: 13 s on 8 vCPUs (Intel Xeon).", "r²SCAN single point with force-theorem magnetic anisotropy, continued from the converged state, 2 runs (30 atoms, 48 k-points, spin-polarised): 2.6 min and 7.3 min (384-point k-mesh for the non-self-consistent bands) on 8 vCPUs (Intel Xeon).", "Together these used 84 vCPU-minutes."]}}